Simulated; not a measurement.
{"title": "BCl₂* → BCl* + Cl*, at the two atoms of one dimer (Si–BCl₂ and Si–Cl) on Si₀.₅Ge₀.₅(001)-2×1, strained to the lattice of Si (−2.0%)", "sort": "decomposition of an adsorbed fragment", "process": "epitaxy on Si₀.₅Ge₀.₅ from the vapour, or its doping, pretreatment or contamination", "equation": "BCl₂* → BCl* + Cl*", "surface": "Si₀.₅Ge₀.₅(001)-2×1, strained to the lattice of Si (−2.0%): rows of dimers, eight to a cell. It is clean but for the reacting site. The site is the two atoms of one dimer (Si and Si), of which the first bears BCl₂ and the second Cl. In the equation, * marks a group on the surface.", "series": [{"series": "decomposition of an adsorbed fragment, as the reaction changes (crystal: Si₀.₅Ge₀.₅; face: (001)-2×1; cover of the other sites: none; site: the two atoms of one dimer; other atom's group: Cl; strain: that of growth on Si)", "what_changes": "the reaction", "here": "BCl₂* → BCl* + Cl*, at the two atoms of one dimer (Si–BCl₂ and Si–Cl)"}, {"series": "decomposition of an adsorbed fragment, as the crystal changes (reaction: BCl₂* → BCl* + Cl*; face: (001)-2×1; cover of the other sites: none; other atom's group: Cl; strain: that of growth on Si; at the two atoms of one dimer (Si–BCl₂ and Si–Cl))", "what_changes": "the crystal", "here": "Si₀.₅Ge₀.₅"}], "method": {"slab": "The slab has 7 atomic layers, and was built, before its strain, at the weighted mean of the r²SCAN+rVV10 lattice constants of Si and Ge. Its atoms are in one fixed random arrangement, apart from the site's, and other arrangements would give other values. Its lowest two layers are held, as is the underside's ending of H. The top's reconstruction and cover were chosen, and weren't tested against others. For this record DFT relaxed all but the 64 held atoms of the slab's 148 (BGe₅₅Si₅₇H₃₂Cl₃), in a periodic cell of 15.37 by 15.37 Å at 90° (2.36 nm²) that is 25 Å high.", "dft": "Plane-wave PAW DFT in our DFT code, with a cutoff of 510 eV (around which the plane waves fade out), the single k-point (0.25, 0.25), Gaussian smearing of 0.02 eV and a dipole correction. Structures were converged on r²SCAN+rVV10's own forces, to 0.03 eV/Å unless a doubt says otherwise, by our optimiser, in which a learned potential only chooses the next point. Each energy is then a single point with a search for lower electronic states, magnetic ones included. The values in HSE06-D3(BJ), rev-vdW-DF2 and RPBE are such single points on r²SCAN+rVV10's structures, and not those methods' own minima or saddles. RPBE has no dispersion term, so can put a state that dispersion binds, as it does a large adsorbed molecule, far too high.", "search": "Paths were searched with the potential PET-MAD (PET-MAD-S 1.6, learned from r²SCAN without spin), with D3(BJ) added. From 13 choices of reacting atoms it relaxed 98 poses with the bonds half made, tried to climb from 16 of them to saddles, and drove the bonds from 10 other starts, and found 19 paths, repeats included. The choices were of these sorts: the group's Cl moves to a surface Ge atom that is two bonds from its site, and its B atom bonds to a surface Si atom that is bonded to its site; the group's Cl moves to a surface Ge atom that is two bonds from its site, and its B atom bonds to a surface Si atom that is two bonds from its site; the group's Cl moves to a surface Ge atom that is two bonds from its site, and its B atom bonds to a surface Si atom that is three or more bonds from its site; the group's Cl moves to a surface Si atom that is two bonds from its site, and its B atom bonds to a surface Si atom that is bonded to its site; the group's Cl moves to a surface Si atom that is two bonds from its site, and its B atom bonds to a surface Ge atom that is two bonds from its site; the group's Cl moves to a surface Si atom that is two bonds from its site, and its B atom bonds to a surface Si atom that is three or more bonds from its site; the group's Cl moves to a surface Si atom that is three or more bonds from its site, and its B atom bonds to a surface Si atom that is bonded to its site; the group's Cl moves to a surface Si atom that is three or more bonds from its site, and its B atom bonds to a surface Ge atom that is two bonds from its site; and 2 more. 6 of the lowest paths were then tried in DFT. The record gives one that runs downhill from the gas if there is one, and otherwise the lowest, preferring those without side reactions. Each saddle has a negative curvature in DFT, and was followed down on both sides. A lower path, or another reaction altogether, may exist.", "zero_point_terms": "They are harmonic, from the vibrations of 12 atoms at and around the reacting bonds, with all the others held. Each is for r²SCAN+rVV10's own states, and needn't suit a method whose value is between others.", "warnings": "The optimiser's points go through the program's interface for dynamics, which can warn of a trajectory's energy whenever the search jumps to an unrelated structure. A real change of electronic state at a given structure shows against its single point, and is then listed as a doubt."}, "known_errors": ["This sort of step missed our check against measurements. Against a barrier that we estimated from the measured lifetime of SiH₃ on Si(001) and an assumed prefactor, with zero-point terms added and the lowest of our mechanisms, r²SCAN+rVV10 was 0.34 eV too low (36% of its size). On the same structures the error was 0.34 eV (37%) in HSE06-D3(BJ), 0.53 eV (56%) in rev-vdW-DF2, 0.40 eV (43%) in RPBE.", "In 94 random steps of this kind, a second search with two to four times the tries found a path more than 0.1 eV lower, or one with no barrier, in 6, where barriers averaged 1.0 eV. Six slower ones hadn't ended, and neither search can find a mechanism that wasn't among its routes.", "On our structures, mostly of non-metals, VASP's single points repeated 133 of r²SCAN+rVV10's barriers to 0.008 eV on average (1% of their mean size), and 159 reaction energies to 0.012 eV (1%). A finer k-mesh moved such values by under 0.01 eV on average (under 1%), and by 0.17 eV at most.", "Energies are electronic ones, extrapolated to no smearing, with no zero-point, thermal or entropy terms and no spin–orbit coupling. They hold for this slab and coverage, and the slab's size wasn't varied for this case."], "doubts": ["Some of these results are doubtful; see the notes after them."], "reacting_bonds": {"site_and_mechanism": "the group's Cl moves to a surface Si atom that is two bonds from its site, and its B atom bonds to a surface Ge atom that is two bonds from its site", "bonds_to_form": ["Cl148–Si15", "B146–Ge7"], "bonds_to_break": ["B146–Cl148"]}, "outcome": "One saddle was found on the path.", "values": [{"quantity": "barrier, for a part of the step", "definition": "The energy of the saddle less that of the surface before the step. The path itself starts 0.03 eV above the latter, and no barrier between those two was calculated.", "eV": {"r²SCAN+rVV10": 0.76, "HSE06-D3(BJ)": 0.91, "rev-vdW-DF2": 0.69, "RPBE": 0.71}, "agreement": "The slab's 3 methods with dispersion span 0.22 eV, or 29% of r²SCAN+rVV10's value.", "zero_point_term_to_add_eV": {"r²SCAN+rVV10": -0.03}}, {"quantity": "reverse barrier, for a part of the step", "definition": "The energy of the saddle less that of the path's end.", "eV": {"r²SCAN+rVV10": 0.61, "HSE06-D3(BJ)": 0.57, "rev-vdW-DF2": 0.17, "RPBE": 0.11}, "agreement": "The slab's 3 methods with dispersion span 0.44 eV, or 72% of r²SCAN+rVV10's value.", "zero_point_term_to_add_eV": {"r²SCAN+rVV10": -0.02}}, {"quantity": "reaction energy", "definition": "The energy of the path's end less that of the surface before the step. It's negative where the step releases energy. The product is the minimum in which this path ends, relaxed again from a start with unpaired spins, and may not be the lowest.", "eV": {"r²SCAN+rVV10": 0.15, "HSE06-D3(BJ)": 0.34, "rev-vdW-DF2": 0.52, "RPBE": 0.6}, "agreement": "The slab's 3 methods with dispersion agree on the sign, and span 0.37 eV, or 247% of r²SCAN+rVV10's value. RPBE, without dispersion, has the same sign as r²SCAN+rVV10.", "zero_point_term_to_add_eV": {"r²SCAN+rVV10": -0.01}}, {"quantity": "reaction energy to the lowest product found", "definition": "The same equation's energy, to the lowest product of a separate search over sites and conformers, which a learned potential proposed and DFT relaxed. No path to that product was calculated. This case's series take this value. Its route or site, before it relaxed: the group's Cl moves to a surface Si atom that is three or more bonds from its site, and its B atom bonds to a surface Si atom that is two bonds from its site. In it Si10 is bonded to Cl147, Si26, Si9 and Ge22; Si15 is bonded to B146, Si31, Si27 and Ge16; B146 is bonded to Cl148, Si15, Si11 and Si27; Cl147 is bonded to Si10.", "eV": {"r²SCAN+rVV10": -0.25, "HSE06-D3(BJ)": -0.06, "rev-vdW-DF2": 0.07, "RPBE": 0.21}, "agreement": "The slab's 3 methods with dispersion disagree on the sign, and span 0.32 eV, or 128% of r²SCAN+rVV10's value. RPBE, without dispersion, has the opposite sign to r²SCAN+rVV10."}], "notes": ["Where two minima follow each other on the path, the saddle between them wasn't located. They can differ in conformation or in bonding.", "Some of this surface's bare mixed dimers have Si up, as a row's tilts were started alternating. ", "No rate is given, since the barrier or the vibrations that were calculated don't support one.", "HSE06-D3(BJ)'s values are less sure, since the program warned of the surface before the step, the saddle and the path's end (dispersion reference change)."], "states": {"about": "All of these are r²SCAN+rVV10's, unless a key names another method. An atom's number is its place in the cell, and a bonded neighbour is any atom within about 1.3 times the sum of the covalent radii, which at a saddle can be a mere contact. Energies count from the surface before the step, with any arriving gas far away. An imaginary wavenumber is from DFT's curvature along a direction that the optimiser's model gave, so its size is a lower limit. Bader's charges are left out where their basins were doubtful, and on a slab with covalent bonds between like atoms, where their signs can mislead. Löwdin's are on another scale, and are too positive by the electrons that their orbitals miss, as their mean shows. Atoms' moments are Hirshfeld's. A slab's gap and edges are those of the whole thin slab at its k-points, surface states and underside included, so they aren't the material's own. Those points omit Γ, so they can overstate even the slab's gap, and serve only to compare states. The dipole is the whole cell's, and is positive where its positive end is on top.", "in_order": [{"state": "the surface before the step", "is": "a minimum", "energy_eV": 0.0, "lengths_Å": {"Cl148–Si15": 5.46, "B146–Ge7": 4.17, "B146–Cl148": 1.74}, "bonded_neighbours_Å": {"Ge7": "Si8 2.42, Ge19 2.52, Ge23 2.52", "Si15": "Si31 2.38, Si27 2.39, Ge16 2.38", "B146": "Cl148 1.74, Cl147 1.76, Si11 2.00", "Cl148": "B146 1.74"}, "loewdin_charges_e": {"Ge7": -0.11, "Si15": -0.11, "B146": 0.0, "Cl148": 0.04, "mean of all atoms": 0.04}, "gap_eV": {"r²SCAN+rVV10": 0.81, "HSE06-D3(BJ)": 1.2}, "band_edges_from_the_vacuum_eV": {"r²SCAN+rVV10": {"highest_filled": -5.33, "lowest_empty": -4.51}, "HSE06-D3(BJ)": {"highest_filled": -5.49, "lowest_empty": -4.28}}, "dipole_e_Å": -0.31}, {"state": "the path's start", "is": "a minimum", "energy_eV": 0.03, "lengths_Å": {"Cl148–Si15": 3.72, "B146–Ge7": 4.47, "B146–Cl148": 1.76}}, {"state": "the saddle", "is": "a saddle", "energy_eV": 0.76, "lengths_Å": {"Cl148–Si15": 2.16, "B146–Ge7": 4.54, "B146–Cl148": 2.77}, "angles_deg": {"B146–Cl148–Si15": 98, "Cl148–B146–Ge7": 166}, "imaginary_wavenumber_per_cm": 131, "bonded_neighbours_Å": {"Ge7": "Si8 2.43, Ge23 2.51, Ge19 2.53", "Si15": "Cl148 2.16, Si27 2.34, Si31 2.36, Ge16 2.49", "B146": "Cl147 1.66, Si11 1.93", "Cl148": "Si15 2.16"}, "loewdin_charges_e": {"Ge7": -0.12, "Si15": 0.34, "B146": 0.09, "Cl148": -0.21, "mean of all atoms": 0.04}, "gap_eV": {"r²SCAN+rVV10": 0.76, "HSE06-D3(BJ)": 1.14}, "dipole_e_Å": 0.06}, {"state": "intermediate 1", "is": "a minimum", "energy_eV": 0.71, "lengths_Å": {"Cl148–Si15": 2.11, "B146–Ge7": 4.22, "B146–Cl148": 3.55}}, {"state": "the path's end", "is": "a minimum", "energy_eV": 0.15, "lengths_Å": {"Cl148–Si15": 2.08, "B146–Ge7": 2.1, "B146–Cl148": 5.81}, "bonded_neighbours_Å": {"Ge7": "B146 2.10, Si8 2.41, Ge19 2.52, Ge23 2.54", "Si15": "Cl148 2.08, Si31 2.36, Si27 2.37, Ge16 2.44", "B146": "Cl147 1.77, Si11 2.02, Ge7 2.10, Ge23 2.32", "Cl148": "Si15 2.08"}, "loewdin_charges_e": {"Ge7": 0.12, "Si15": 0.4, "B146": -0.27, "Cl148": -0.23, "mean of all atoms": 0.04}, "moments_muB": {"cell": 0.0, "Si8": 0.59, "Ge16": -0.55}, "gap_eV": {"r²SCAN+rVV10": 0.75, "HSE06-D3(BJ)": 1.11}, "dipole_e_Å": -0.42, "other_bonds_since_the_reactants": "Ge23–B146 formed"}]}, "structures": {"about": "Positions in Å of the reacting groups and the atoms that hold them, with the vacuum along +z. The slab is periodic in its plane, so two bonded atoms may be printed a cell apart. The minima and saddles are r²SCAN+rVV10's.", "the path's start": "Ge7 8.29 3.82 15.81; Si8 10.53 3.82 14.88; Si11 8.41 7.77 15.29; Si15 8.86 11.54 14.85; Ge16 11.12 11.58 15.68; Ge19 7.78 2.01 14.15; Ge23 7.82 5.70 14.21; Si27 7.85 9.62 13.98; Si31 7.81 13.43 14.03; B146 7.80 8.05 17.18; Cl147 7.48 6.70 18.24; Cl148 7.60 9.68 17.81", "the saddle": "Ge7 8.30 3.80 15.83; Si8 10.54 3.80 14.88; Si11 8.43 7.81 15.13; Si15 8.64 11.45 15.22; Ge16 11.07 11.57 15.73; Ge19 7.79 1.98 14.15; Ge23 7.81 5.64 14.19; Si27 7.88 9.70 13.86; Si31 7.82 13.35 14.09; B146 7.98 8.19 16.96; Cl147 7.75 7.90 18.58; Cl148 7.59 10.92 17.04", "the path's end": "Ge7 8.57 4.10 15.54; Si8 10.96 3.86 15.27; Si11 8.52 7.57 15.34; Si15 8.44 11.53 15.28; Ge16 10.88 11.56 15.30; Ge19 7.73 2.08 14.28; Ge23 7.87 5.80 13.80; Si27 7.81 9.54 14.17; Si31 7.84 13.43 14.02; B146 7.67 5.91 16.10; Cl147 6.02 5.92 16.74; Cl148 7.63 11.62 17.20"}, "notes_on_the_results": {"doubts": ["A further relaxation, which began with an unpaired electron on each lone dangling bond, lowered the path's end by 0.04 eV and the lowest product by 0.27 eV in r²SCAN+rVV10, and the values use that form. The way to it wasn't calculated, and any other state with two such bonds may be too high by about as much.", "The program warned of the lowest product in HSE06-D3(BJ) (dispersion reference change)."]}, "run_times": ["relaxations with the learned potential PET-MAD and D3(BJ) (148 atoms): 66 s on 8 vCPUs (Intel Xeon).", "r²SCAN+rVV10 relaxation in our DFT code, with the learned potential PET-MAD choosing the steps, 19 runs (148 to 150 atoms): 80 to 707 s each on 16 vCPUs (AMD EPYC, Intel Xeon).", "r²SCAN+rVV10 single point in our DFT code, with a search for lower electronic states, 21 runs (148 atoms): 221 to 1,031 s each on 16 vCPUs (AMD EPYC, Intel Xeon, Intel Xeon 6975P-C).", "search for the step's paths with the learned potential PET-MAD and D3(BJ) (148 atoms): 3,140 s on 16 vCPUs (AMD EPYC).", "r²SCAN+rVV10 search for saddles and their ends in our DFT code, with the learned potential PET-MAD choosing the steps (148 atoms): 8,009 s on 16 vCPUs (Intel Xeon).", "rev-vdW-DF2 single point in our DFT code, with a search for lower electronic states, 2 runs (148 atoms): 190 to 234 s each on 16 vCPUs (AMD EPYC, Intel Xeon).", "RPBE single point in our DFT code, with a search for lower electronic states, 2 runs (148 atoms): 101 to 218 s each on 16 vCPUs (AMD EPYC).", "HSE06-D3(BJ) single point in our DFT code, with a search for lower electronic states, 2 runs (148 atoms): 34 s each on one H100.", "rev-vdW-DF2 single points on 2 structures in our DFT code, with a search for lower electronic states (148 atoms): 302 s on 16 vCPUs (AMD EPYC).", "RPBE single points on 2 structures in our DFT code, with a search for lower electronic states (148 atoms): 250 s on 16 vCPUs (AMD EPYC).", "HSE06-D3(BJ) single points on 2 structures in our DFT code, with a search for lower electronic states (148 atoms): 61 s on one H100.", "r²SCAN+rVV10 force constants by finite differences in our DFT code, 3 runs (148 atoms): 1,419 to 8,216 s each on 16 vCPUs (AMD EPYC, Intel Xeon 6975P-C).", "search for the lowest product with the learned potential PET-MAD and D3(BJ) (148 atoms): 573 s on 16 vCPUs (AMD EPYC)."]}